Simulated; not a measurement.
{"formula": "TiMn2P12", "space_group": "C2/c", "property": "vacancy", "of": {"defect": "P vacancy", "charge": 0}, "method": {"name": "r²SCAN supercell, relaxed in a fixed cell", "program": "dft", "known_error": "In 25 pure metals the vacancy's energy was 0.3 eV from the measured one on average and up to 1.1 eV off; no alloy or metallic compound was checked, and of magnetic compounds only two oxides, whose O vacancies were 0.3 and 0.9 eV too high."}, "notes": ["An element's sites are numbered in the order in which the structure lists them.", "The remaining notes are on the crystal's structure and ground state.", "r²SCAN can give a metal moments that are too large, or that the real one lacks, and can choose the wrong order."], "caution": "The crystal's structure or ground state is in some doubt; see the notes after the results.", "values": {"formation_energy_with_its_atom_put_in_its_element_eV": null, "element_as": null, "change_of_net_moment_muB": null}, "structure": {"cell": {"a": 16.037, "b": 5.792, "c": 10.645, "beta": 115.22}, "sites": [["Ti", "4e", 0, 0.1972, 0.25], ["Mn", "8f", 0.1829, 0.3103, 0.0462], ["P", "8f", 0.0326, 0.4495, 0.9281], ["P", "8f", 0.0627, 0.148, 0.667], ["P", "8f", 0.1173, 0.0509, 0.508], ["P", "8f", 0.1572, 0.3254, 0.2438], ["P", "8f", 0.1782, 0.3266, 0.8364], ["P", "8f", 0.2261, 0.3202, 0.5744]], "relaxed_in": "r²SCAN", "starting_structure": "a calculated one from the Materials Project"}, "ground_state": {"method": "r²SCAN", "program": "dft", "energy_above_hull_meV_per_atom": 5, "magnetic_order": "ferromagnetic"}, "notes_on_the_results": {"notes": ["Its energy isn't settled. It changes the moments of atoms over 5.1 Å away by up to 0.4 μB, so the supercell has left the crystal's magnetic state. In a supercell of 60 atoms that repeats every 8.5 Å, the calculation gave 2.20 eV for the vacancy on P3, against black P (space group Cmce; measured enthalpies usually start from red P or else from white P, which lies higher). The cell's net moment changed by −0.74 μB. A lone vacancy's energy in this crystal may be very different, so nothing here counts as a value. A learned potential (PET-OMat) gave DFT its first guess.", "The remaining notes are on the crystal's structure and ground state.", "In its magnetic order, a distortion shifts atoms by up to 0.03 Å, which is averaged out in the structure that is given.", "The ground state's bands, in r²SCAN, touch or overlap only slightly, and that functional can close a real gap."]}, "run_times": {"this_property": ["The learned potential PET-OMat, relaxations of a supercell with a vacancy (59 atoms, 24 defect positions): 3.4 min on 16 vCPUs (AMD EPYC).", "r²SCAN relaxation in a fixed cell, 26 runs (24 k-points, spin-polarised): from 1.7 min (59 atoms, 7 steps) to 15 min (59 atoms, 24 steps) on 16 vCPUs, summing to 2.7 h.", "r²SCAN single point, 34 runs (spin-polarised): from 42 s (59 atoms, 24 k-points) to 22 min (59 atoms, 175 k-points) on 16 vCPUs, summing to 2.9 h.", "Together these used 90 vCPU-hours.", "Its runs, timed or not, include those on the perfect crystal, but not any shared ones behind its element's energy."]}}